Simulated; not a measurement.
{"formula": "Gd4Zr3O12", "space_group": "P-1", "property": "surface energy and band edges", "of": {"face": "(1 -2 0)", "termination": "O, with O at 0.12 Å and 2 O at 0.28 Å beneath it as cut"}, "method": {"name": "r²SCAN on a slab, with HSE06 for the band edges that are marked so", "program": "dft", "known_error": "Magnets with a gap are untested, and on ten faces of other crystals ionisation energies were on average 0.8 eV too low in r²SCAN and 0.4 eV off in HSE06, and up to 1.7 and 1.1 too low."}, "notes": ["The slab was started in the crystal's magnetic order, and no other was tried at the face.", "The band edges are the crystal's own, and leave out the face's states in the gap.", "The moments are sizes, for each element's outermost atoms, however deep those lie. Each is within a sphere whose radius is about 0.4 of its atom's shortest bond, so a change in that bond at the face changes the value by that alone.", "The cut breaks 9.3 Gd–O (2.25 to 2.45 Å) and 4.7 Zr–O (2.10 to 2.14 Å) bonds per nm², for the two new faces together.", "The slab's atoms weren't shaken in DFT, so any distortion that orders the orbitals at the face may have been missed. In our tests with a U on six faces whose ions have a choice of orbitals, shaking lowered two surface energies, by 12 and 23%.", "The slab is bare and stoichiometric. A learned potential (PET-OMat, with Tb for Gd) chose its cut and starting positions, from which r²SCAN relaxed it, with its middle held. A reconstruction may have been missed.", "The remaining notes are on the crystal's structure and ground state.", "The gap in r²SCAN is typically 20 to 30% too narrow, by our tests.", "r²SCAN can choose the wrong magnetic order, or give one to a crystal that really has none."], "caution": "The crystal's structure or ground state is in some doubt; see the notes after the results.", "structure": {"cell": {"a": 6.37, "b": 6.435, "c": 6.637, "alpha": 99.89, "beta": 98.14, "gamma": 99.84}, "sites": [["Gd", "2i", 0.3005, 0.1345, 0.6091], ["Gd", "2i", 0.3849, 0.6997, 0.8665], ["Zr", "1a", 0, 0, 0], ["Zr", "2i", 0.1525, 0.601, 0.3321], ["O", "2i", 0.0153, 0.6805, 0.8766], ["O", "2i", 0.0785, 0.9069, 0.2991], ["O", "2i", 0.1688, 0.4316, 0.5743], ["O", "2i", 0.312, 0.0637, 0.9406], ["O", "2i", 0.4077, 0.8094, 0.5629], ["O", "2i", 0.4126, 0.5841, 0.1814]], "relaxed_in": "r²SCAN", "starting_structure": "a guess, made by putting other elements into another crystal's structure, and relaxing or resizing it with learned potentials", "slab": {"atoms": 228, "thickness_A": 18.2, "surface_cell": {"a": 13.26, "b": 13.27, "gamma": 102.7}}}, "values": {"surface_energy_J_per_m2": 1.04, "ionisation_energy_eV": 6.25, "electron_affinity_eV": 1.8, "ionisation_energy_hse06_eV": 7.09, "electron_affinity_hse06_eV": 1.34, "gap_at_face_eV": 3.99, "filled_surface_states_above_valence_top_eV": 0.29, "empty_surface_states_below_conduction_bottom_eV": 0.18, "tensile_surface_stress_averaged_over_directions_N_per_m": 2.5, "outer_atoms_move_out_from_slab_middle_A": {"O": -0.37}, "moment_within_spheres_of_topmost_atoms_μB": {"Gd": 6.84}, "their_moment_within_spheres_in_the_crystal_μB": {"Gd": 6.84}}, "ground_state": {"method": "r²SCAN", "program": "dft", "energy_above_hull_meV_per_atom": 0, "magnetic_order": "antiferromagnetic", "kind_of_order_is_decided_in_this_method": false}, "notes_on_the_results": {"notes": ["The remaining notes are on the crystal's structure and ground state.", "Learned potentials relaxed some other structures of this formula and put them higher, and DFT didn't calculate them, so one may still be lower.", "The magnetic order is undecided, since the lowest states are too close to rank with confidence."]}, "run_times": {"this_property": ["The learned potential PET-OMat, first guess at the structure, which DFT may not use (38 atoms): 9 s on 4 vCPUs (Intel Xeon).", "The learned potential PET-OMat, screening and relaxations of candidate slabs, 6 runs: from 8 s (at most 96 atoms) to 7.3 min (at most 200 atoms, 12 faces) on 16 vCPUs, summing to 20 min.", "r²SCAN relaxation in a fixed cell, 5 runs (spin-polarised, cell with vacuum): from 2.5 min (152 atoms, 2 k-points, 6 steps) to 7.8 min (228 atoms, 3 k-points, 5 steps) on 16 vCPUs (AMD EPYC), summing to 27 min.", "r²SCAN relaxation in a fixed cell (228 atoms, 4 k-points, spin-polarised, cell with vacuum, 6 steps): 7.2 min on 32 vCPUs (AMD EPYC).", "r²SCAN single point, 12 runs (spin-polarised): from 27 s (38 atoms, 32 k-points) to 8.2 min (228 atoms, 6 k-points, cell with vacuum) on 16 vCPUs (AMD EPYC), summing to 40 min.", "r²SCAN single point with band energies, 5 runs (spin-polarised): from 13 s (38 atoms, 12 k-points, bands at 1 k-point) to 22 min (228 atoms, 6 k-points, bands at 14 k-points, cell with vacuum) on 16 vCPUs (AMD EPYC), summing to 56 min.", "HSE06 single point with band energies (38 atoms, 12 k-points, bands at 6 k-points, spin-polarised): 74 s on 32 vCPUs (AMD EPYC).", "HSE06 single point, out of memory, 2 runs (152 atoms, 2 k-points, spin-polarised, cell with vacuum): 22 to 29 s each on 16 vCPUs (AMD EPYC).", "HSE06 single point (152 atoms, 1 k-point, spin-polarised, cell with vacuum): 3.0 h on 32 vCPUs (Intel Xeon).", "Together these used 140 vCPU-hours.", "These runs were for 3 cuts of its faces together."]}}